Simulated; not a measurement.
{"formula": "Sc4SiS3", "space_group": "I4/mmm", "property": "band gap", "method": {"name": "HSE06, without phonons or spin–orbit coupling", "program": "dft", "known_error": "In our tests HSE06 closed several narrow gaps, of up to 0.3 eV, and an optical one of 0.75 eV. A zero can also be false where the real crystal has a lower symmetry."}, "notes": ["The calculation keeps the crystal's symmetry, so it could miss a gap that needs orbitals or charges to order, or atoms to pair."], "values": {"band_gap_eV": 0.0}, "structure": {"cell": {"a": 5.274, "c": 10.594}, "sites": [["Sc", "4c", 0, 0.5, 0], ["Sc", "4e", 0, 0, 0.2463], ["Si", "2a", 0, 0, 0], ["S", "2b", 0, 0, 0.5], ["S", "4d", 0, 0.5, 0.25]], "relaxed_in": "r²SCAN", "starting_structure": "a calculated one from the Alexandria database"}, "ground_state": {"method": "r²SCAN", "program": "dft", "energy_above_hull_meV_per_atom": 0, "band_gap_eV": 0.0, "magnetic_order": "none"}, "run_times": {"this_property": ["HSE06 single point with band energies (8 atoms, 5×5×5 k-mesh, bands at 5 k-points): 48 s on 16 vCPUs (AMD EPYC)."]}}